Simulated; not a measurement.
{"material": "amorphous SiO₂/largely crystalline HfO₂ with an oxide layer of 75% Li and 25% Ca", "family": "dipole layers between amorphous silica and largely crystalline hafnia", "design": {"dopant": "Li", "codopant": "Ca", "share": 25}, "added_cations_1e14_per_cm2": {"Ca": 1.81, "Li": 5.44}, "method": "Learned potentials made this structure. NEP89 quenched the two films, and PET-MAD relaxed them, and then, with every mass set to 25 u, melted the middle of the stack at 5000 K, held it at 3200 K for 4.5 ps, cooled it to 1400 K in 9 ps and then to 100 K, and relaxed it. r²SCAN at 500 eV (PAW, Γ point, dipole correction) then relaxed it for up to 12 steps, towards 0.12 eV/Å. Atoms tagged 0 stayed where the potentials put them, and those tagged 2 moved as one body. The undoped stacks' and crystalline oxides' values were calculated beforehand in the DFT code, with the same PAW files. A threshold shift is the vacuum step of a blank, which is the same stack with a layer of HfO₂, less this stack's.", "check_against_measurements": "This method missed its check: for six elements, differences between mean shifts were 0.32 V off, where 0.25 was allowed and predicting no change gives 0.44. That supports a large change's direction, and not its size. The other quantities are unchecked. No measured shift was compared for Ca. No measured shift was compared for Li.", "limits": "There is no silicon channel, gate metal or fixed charge, and the layer was put at the interface by hand. The potentials have no explicit long-range electrostatics. PET-MAD's energies favour large dipoles more than r²SCAN's do, so it probably exaggerates differences between layers. The slab's free faces can set its gap. The melt's height is fixed by an assumed volume for each oxide, which the added thickness mostly repeats.", "note": "This is one small glass. Its step scatters from glass to glass by 0.6 to 1.2 V, depending on the layer, so only the mean of many is a prediction. A state's shares are as the DFT code divides it among the atoms, and another division would give other shares.", "zero_of_the_shifts": "The blank only adds HfO₂ to HfO₂, which should shift nothing, yet its vacuum step lies 0.26 ± 0.05 V from that of the stack with no layer, for an unknown cause. So the zero of these shifts is unsure by about that much, and those from the blank were mostly more negative than the measured ones.", "threshold_shift_of_all_cells_V": {"mean": -0.872, "standard_error": 0.086, "cells": 127, "mean_from_the_stack_with_no_layer": -0.613}, "r2SCAN": {"vacuum_step_hafnia_less_silica_eV": 0.148, "slab_gap_eV": 3.837, "highest_filled_state_shares": {"O": 0.95, "Si": 0.0, "Hf": 0.04, "Li": 0.0, "Ca": 0.0}, "lowest_empty_state_shares": {"O": 0.59, "Si": 0.39, "Hf": 0.0, "Li": 0.01, "Ca": 0.0}, "threshold_shift_V": -1.415, "largest_force_left_eV_per_angstrom": 0.106, "dopants": {"Ca": {"effective_coordination_number": 4.92, "oxygen_bond_angstrom": 2.35, "share_of_its_oxygens_on_Si": 0.45, "share_of_its_oxygens_on_Hf": 0.73}, "Li": {"effective_coordination_number": 2.93, "oxygen_bond_angstrom": 1.906, "share_of_its_oxygens_on_Si": 0.73, "share_of_its_oxygens_on_Hf": 0.53}}, "Si_O_Si_bridges": 41, "oxygens_on_one_Si": 14, "O_O_bonds": 0}, "structure_from_the_learned_potentials": {"cell_angstrom": [10.5, 10.5, 28.0], "elements": "O O Si O O O O O O Si Si O Si Si Si O O O Si O O O Si O O O Si Si O O Si O O O Si O Si O O Si O O O O O Si O Si O Si Si O O Si Si Si O O O O O Si O O O O Si Si O O O O Hf O O Hf Hf O O Hf O O O Hf O O O O O O O O O Hf O O O Hf Hf O O Hf O Hf O O Hf O Hf O Hf O O O Hf O Hf Hf O O O O O Hf Hf O Hf Hf Hf Hf O O O O O O Hf O O O O Hf O O Li O O Li Li Li O Ca O Li Li Ca O", "tags": "0111101110000010111110111110000101101110001000100110001101101110110101012112212111112221121122221122211112222121211112222211211211111122112222221111111111111", "positions_angstrom": [[4.499, 5.243, 8.254], [2.157, 3.023, 9.885], [5.562, 2.346, 11.001], [9.279, 1.855, 12.375], [0.221, 9.542, 10.373], [5.368, 9.921, 8.084], [5.687, 1.975, 15.055], [9.993, 8.18, 12.464], [8.286, 5.83, 11.487], [0.792, 3.009, 8.905], [7.914, 2.068, 6.63], [8.447, 5.785, 8.764], [2.76, 0.124, 5.89], [0.438, 2.083, 6.12], [7.882, 6.528, 10.107], [2.792, 8.955, 5.476], [3.802, 5.801, 14.263], [8.289, 10.136, 11.703], [7.024, 1.222, 15.472], [6.28, 6.412, 9.898], [9.013, 6.144, 14.071], [0.823, 3.657, 5.735], [1.785, 9.01, 10.689], [5.829, 1.072, 10.05], [8.502, 8.032, 10.196], [6.613, 1.871, 12.175], [2.582, 3.054, 11.473], [3.788, 9.513, 8.277], [1.086, 4.467, 8.186], [6.609, 2.054, 5.625], [2.963, 7.455, 6.307], [1.798, 7.406, 10.714], [4.731, 3.863, 6.0], [4.053, 2.368, 11.62], [5.136, 5.246, 9.812], [4.02, 1.155, 5.471], [2.346, 5.046, 13.919], [7.787, 2.23, 16.512], [2.07, 9.63, 12.158], [8.201, 5.135, 7.307], [9.337, 1.757, 5.877], [6.716, 5.608, 6.738], [6.849, 10.475, 16.554], [8.079, 3.522, 7.334], [2.84, 0.066, 7.509], [6.01, 0.874, 8.5], [5.811, 3.768, 10.246], [5.057, 2.26, 6.158], [9.622, 5.495, 6.536], [10.263, 2.886, 11.675], [7.95, 0.97, 12.567], [3.342, 8.028, 7.784], [1.396, 0.926, 5.43], [5.08, 5.308, 6.725], [4.161, 7.288, 14.857], [8.598, 5.077, 12.922], [7.493, 1.018, 7.821], [1.246, 2.288, 12.122], [1.938, 3.874, 14.942], [1.676, 6.366, 6.324], [3.908, 5.649, 10.677], [2.577, 9.553, 13.684], [10.115, 2.929, 10.032], [4.261, 6.503, 5.927], [3.076, 9.552, 9.772], [7.476, 4.129, 13.436], [0.707, 5.04, 6.674], [9.387, 8.992, 11.2], [0.707, 1.94, 7.702], [2.566, 4.372, 12.422], [5.08, 1.998, 7.77], [7.85, 0.717, 14.162], [9.024, 4.665, 21.031], [5.629, 10.11, 18.848], [3.485, 7.628, 16.33], [3.773, 2.078, 22.137], [7.273, 2.079, 22.139], [1.962, 2.239, 18.72], [5.522, 6.027, 22.512], [0.334, 6.31, 18.431], [2.031, 10.179, 18.833], [7.326, 7.919, 17.167], [0.3, 10.21, 16.954], [9.156, 8.831, 17.192], [0.269, 8.802, 20.755], [9.026, 3.223, 22.561], [3.772, 8.801, 20.752], [5.679, 7.655, 15.226], [2.937, 0.526, 14.154], [3.777, 6.079, 20.553], [7.499, 5.009, 16.892], [3.616, 4.934, 16.933], [7.267, 8.8, 20.754], [9.017, 9.914, 21.038], [7.271, 6.081, 20.553], [9.018, 0.779, 22.511], [5.548, 5.009, 18.903], [10.35, 7.647, 14.401], [5.52, 9.917, 21.041], [7.277, 3.551, 20.745], [2.022, 3.22, 22.555], [0.264, 1.121, 18.427], [5.536, 2.133, 18.415], [5.484, 8.835, 17.062], [9.026, 4.929, 18.943], [0.273, 6.081, 20.552], [5.525, 4.667, 21.03], [5.522, 0.782, 22.518], [0.27, 7.324, 22.141], [8.905, 10.199, 18.775], [3.771, 7.325, 22.141], [3.404, 2.245, 16.717], [9.017, 8.469, 22.566], [5.309, 7.449, 18.448], [9.085, 3.73, 17.288], [2.076, 7.487, 18.506], [7.251, 6.28, 18.443], [0.271, 2.078, 22.135], [2.021, 6.025, 22.508], [3.775, 3.549, 20.743], [2.021, 0.778, 22.508], [0.269, 0.83, 20.552], [9.161, 7.411, 18.668], [7.215, 1.07, 18.462], [7.268, 7.325, 22.142], [0.233, 4.923, 16.979], [2.013, 3.677, 17.159], [2.021, 9.912, 21.036], [1.971, 8.962, 17.087], [3.748, 6.172, 18.444], [3.789, 10.106, 16.896], [0.257, 2.413, 16.732], [1.987, 4.928, 18.917], [9.0, 2.258, 18.711], [3.779, 0.83, 20.554], [2.021, 8.468, 22.564], [3.733, 1.094, 18.381], [8.886, 8.655, 15.212], [7.268, 0.831, 20.555], [0.273, 3.55, 20.741], [5.518, 8.472, 22.57], [2.025, 4.664, 21.03], [9.021, 6.027, 22.51], [5.524, 3.225, 22.556], [6.1, 3.1, 13.644], [1.446, 9.025, 14.756], [3.694, 8.335, 13.674], [2.659, 6.295, 9.454], [7.519, 7.131, 15.189], [0.59, 6.486, 11.859], [0.309, 7.616, 16.668], [1.143, 1.745, 14.629], [1.322, 6.276, 13.699], [4.082, 1.11, 15.407], [3.293, 6.824, 11.914], [5.488, 3.688, 16.791], [10.032, 4.321, 12.377]]}, "structure_after_r2SCAN": {"cell_angstrom": [10.5, 10.5, 28.0], "elements": "O O Si O O O O O O Si Si O Si Si Si O O O Si O O O Si O O O Si Si O O Si O O O Si O Si O O Si O O O O O Si O Si O Si Si O O Si Si Si O O O O O Si O O O O Si Si O O O O Hf O O Hf Hf O O Hf O O O Hf O O O O O O O O O Hf O O O Hf Hf O O Hf O Hf O O Hf O Hf O Hf O O O Hf O Hf Hf O O O O O Hf Hf O Hf Hf Hf Hf O O O O O O Hf O O O O Hf O O Li O O Li Li Li O Ca O Li Li Ca O", "tags": "0111101110000010111110111110000101101110001000100110001101101110110101012112212111112221121122221122211112222121211112222211211211111122112222221111111111111", "positions_angstrom": [[4.499, 5.243, 8.254], [2.172, 2.966, 9.832], [5.543, 2.382, 10.961], [9.302, 1.85, 12.377], [0.179, 9.551, 10.194], [5.368, 9.921, 8.084], [5.643, 1.959, 14.89], [9.962, 8.217, 12.32], [8.241, 5.86, 11.447], [0.792, 3.009, 8.905], [7.914, 2.068, 6.63], [8.447, 5.785, 8.764], [2.76, 0.124, 5.89], [0.438, 2.083, 6.12], [7.855, 6.555, 10.069], [2.792, 8.955, 5.476], [3.751, 5.808, 14.065], [8.283, 10.202, 11.517], [6.967, 1.186, 15.308], [6.263, 6.452, 9.833], [8.97, 6.191, 13.981], [0.823, 3.657, 5.735], [1.728, 9.047, 10.592], [5.769, 1.082, 10.034], [8.456, 8.059, 10.094], [6.648, 1.935, 12.079], [2.558, 3.039, 11.425], [3.788, 9.513, 8.277], [1.086, 4.467, 8.186], [6.609, 2.054, 5.625], [2.963, 7.455, 6.307], [1.774, 7.446, 10.638], [4.731, 3.863, 6.0], [4.049, 2.406, 11.606], [5.128, 5.287, 9.804], [4.02, 1.155, 5.471], [2.282, 5.055, 13.773], [7.758, 2.178, 16.329], [1.931, 9.738, 12.034], [8.201, 5.135, 7.307], [9.337, 1.757, 5.877], [6.716, 5.608, 6.738], [6.782, 10.442, 16.384], [8.079, 3.522, 7.334], [2.84, 0.066, 7.509], [6.01, 0.874, 8.5], [5.793, 3.803, 10.213], [5.057, 2.26, 6.158], [9.622, 5.495, 6.536], [10.253, 2.898, 11.656], [7.944, 0.985, 12.454], [3.342, 8.028, 7.784], [1.396, 0.926, 5.43], [5.08, 5.308, 6.725], [4.077, 7.306, 14.652], [8.575, 5.093, 12.865], [7.493, 1.018, 7.821], [1.23, 2.279, 12.075], [1.887, 3.855, 14.767], [1.676, 6.366, 6.324], [3.914, 5.731, 10.665], [2.516, 9.595, 13.524], [10.109, 2.938, 10.014], [4.261, 6.503, 5.927], [3.074, 9.573, 9.751], [7.476, 4.125, 13.382], [0.707, 5.04, 6.674], [9.361, 9.027, 11.059], [0.707, 1.94, 7.702], [2.472, 4.415, 12.262], [5.08, 1.998, 7.77], [7.781, 0.636, 14.016], [8.943, 4.625, 20.831], [5.564, 10.07, 18.653], [3.377, 7.624, 16.1], [3.692, 2.039, 21.936], [7.192, 2.039, 21.938], [1.885, 2.222, 18.535], [5.44, 5.988, 22.312], [0.254, 6.288, 18.235], [1.961, 10.155, 18.638], [7.252, 7.868, 16.954], [0.226, 10.198, 16.777], [9.068, 8.82, 17.021], [0.188, 8.762, 20.555], [8.944, 3.183, 22.36], [3.691, 8.761, 20.552], [5.589, 7.708, 14.995], [2.935, 0.549, 13.986], [3.695, 6.04, 20.353], [7.407, 4.958, 16.707], [3.536, 4.924, 16.734], [7.186, 8.76, 20.554], [8.936, 9.874, 20.838], [7.189, 6.041, 20.353], [8.937, 0.74, 22.311], [5.462, 4.977, 18.696], [10.302, 7.684, 14.284], [5.439, 9.878, 20.841], [7.196, 3.511, 20.545], [1.94, 3.181, 22.354], [0.186, 1.108, 18.245], [5.468, 2.094, 18.226], [5.42, 8.826, 16.883], [8.948, 4.908, 18.74], [0.192, 6.042, 20.352], [5.444, 4.628, 20.83], [5.44, 0.743, 22.317], [0.188, 7.284, 21.941], [8.82, 10.178, 18.586], [3.69, 7.286, 21.941], [3.332, 2.226, 16.533], [8.935, 8.429, 22.366], [5.22, 7.417, 18.227], [9.01, 3.71, 17.096], [1.997, 7.46, 18.307], [7.167, 6.24, 18.237], [0.19, 2.038, 21.935], [1.939, 5.986, 22.308], [3.694, 3.51, 20.543], [1.94, 0.739, 22.308], [0.187, 0.791, 20.352], [9.087, 7.389, 18.471], [7.153, 1.052, 18.286], [7.186, 7.285, 21.942], [0.15, 4.909, 16.776], [1.94, 3.664, 16.975], [1.939, 9.873, 20.836], [1.9, 8.95, 16.909], [3.667, 6.144, 18.26], [3.722, 10.091, 16.709], [0.187, 2.393, 16.545], [1.908, 4.9, 18.714], [8.931, 2.245, 18.538], [3.697, 0.791, 20.354], [1.939, 8.428, 22.364], [3.656, 1.069, 18.194], [8.83, 8.713, 15.032], [7.187, 0.791, 20.355], [0.192, 3.511, 20.541], [5.437, 8.432, 22.37], [1.943, 4.625, 20.83], [8.94, 5.988, 22.31], [5.442, 3.185, 22.356], [6.065, 3.14, 13.547], [1.375, 9.106, 14.598], [3.579, 8.328, 13.447], [2.681, 6.351, 9.438], [7.433, 7.242, 14.957], [0.555, 6.531, 11.764], [0.232, 7.609, 16.47], [1.087, 1.677, 14.529], [1.264, 6.295, 13.591], [4.051, 1.105, 15.251], [3.279, 6.929, 11.869], [5.399, 3.669, 16.632], [10.001, 4.34, 12.321]]}, "run_times": ["melt and quench of 2 cells with the learned potential PET-MAD, 64 runs (157 atoms): 1,968 to 5,883 s each on 4 vCPUs (AMD EPYC, Intel Xeon).", "r²SCAN relaxation, 127 runs (157 atoms): 94 to 970 s each on 16 vCPUs (AMD EPYC, Intel Xeon).", "HSE06 single point, 4 runs (157 atoms): 369 to 795 s each on 16 vCPUs (AMD EPYC, Intel Xeon)."]}